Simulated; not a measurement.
{"film": "amorphous InGaZnO₄ of low density (5.24 g/cm³)", "defect": "one added H", "method": "Plane-wave PAW DFT in VASP 6.6.1, with the potentials In_d, Ga_d_GW, Zn, O and H, at 450 eV, in a periodic amorphous cell of about 72 metal atoms, made self-consistent at the one k-point (¼, ¼, ¼). Each run begins with a rough one in PBEsol, which in a charged cell gives a BRMIX warning, as it starts from neutral atoms. Every run is a single point at a structure that r²SCAN relaxed in our DFT code, in a cell that a learned potential had quenched. A defect's structure is a minimum from a search about one site. It needn't be the lowest there, nor its charge the stable one. The cell has one defect for about 100 O, and a uniform background cancels any charge. Its O are matched to the perfect film's by the least movement, which also names any vacant site, and a distance from the defect is from the nearest of that site and its H. r²SCAN and LAK are meta-GGAs, and HSE06 is a screened hybrid. A shift is a core electron's binding energy, as XPS sees it, less its element's mean in the perfect cell. An initial-state shift has no hole, and is that of the depth of r²SCAN's 1s level, for the metals too. A shift with the hole comes from the cost in total energy of taking an electron from one atom's O 1s, In 3d, Ga 2p or Zn 2p shell and out of the cell, while the valence electrons relax, without spin, and the atoms and the other core electrons are held. That cost less the 1s level's depth is set against its mean over eight O, or two atoms of that metal, drawn at random from the perfect cell, and the difference is added to the initial-state shift. A defect's cell is aligned with the perfect one on the levels of the half of the atoms that lie furthest from the defect. The atoms described are any hydroxyl's O, the nearest metal to any H on metal and, where electrons are trapped, the nearby metal or pair of metals whose spheres gain most s electrons in r²SCAN. Beside an H, those must also match the metals that hold the electrons in our DFT code. If that leaves no O or no metal, the most changed one is added, which is that within 4 Å whose 1s level the defect moves most, up or down. In, Ga and Zn count as bonded to O within 2.65, 2.35 and 2.5 Å, and to H within 2.45, 2.2 and 2.25, and H to O within 1.3.", "film's_making": "The film is modelled by 8 cubic, periodic and stoichiometric cells of 168 atoms, with no surface and no hydrogen of their own. A learned potential cooled each from a melt, at 10 K/ps from 1,900 to 700 K, in a swollen box that it then released, which left it less dense, with wider voids. r²SCAN relaxed the cells to zero pressure, though a cube keeps a shear stress of about 1 GPa, and aged them: it put a vacancy (neutral, and +2) or a proton at each O, or a hydride beside each metal atom, relaxed, undid that and relaxed again, and kept any form that was over 0.04 eV lower with no O–O or metal–metal bond. A wider search can still find lower ones. A sputtered or ALD film isn't made so, and its structure may differ.", "known_errors": "An initial-state shift can have the wrong sign beside a defect: in our first 450 or so defects, r²SCAN's hole added 0.4 to 1.0 eV at a hydroxyl, and took 0.3 to 1.0 eV from a metal with trapped electrons, 0.2 ± 0.1 from a hydride's metal and 0.1 ± 0.2 from an O beside a vacancy. Beside a charged defect that was alone, with no free carriers, the shifts would be roughly 0.2 eV higher for each positive charge and lower for each negative one, which can be 100% of them, and that isn't added. The few drawn atoms leave the zero of the shifts with a hole unsure by about 0.04 eV, or 8% of a shift of 0.5 eV. In five defects' cells, a cutoff of 600 eV or four k-points moved r²SCAN's shifts by at most 0.01 eV, or 2% of their mean size. Between gases, such shifts were within about 5% of those of PySCF with all electrons, though each metal had only two or three gases. No larger cell was tried, and no second code has repeated a film.", "lab_check": "Against hydroxyls' measured O 1s shifts in eight crystalline hydroxides and oxyhydroxides, r²SCAN's were 14% (0.16 eV) off on average, mostly too small, which passes our bar of 25%. LAK's and HSE06's were 12% off. In amorphous InGaZnO₄, ZnGa₂O₄ and ZnAl₂O₄, seven separations of O 1s from a metal's line, less the same in that metal's own oxide, were 92% (0.23 eV) off in r²SCAN, which misses that bar, though the sources themselves scatter by 0.1 to 0.3 eV. The shifts of metal–metal bonds in GaSe and InSe had the right sign and were 33% too small, but are too few for a test. No shift at a vacancy or a hydride was checked.", "series": "XPS shifts: added H atoms in amorphous InGaZnO₄ of low density (5.24 g/cm³)", "cell": {"name": "cell 6, site 94", "atoms_with_no_defect": "In24 Ga24 Zn24 O96", "side_Å": 13.49, "film's_density_g/cm³": 5.24}, "charge": "−1", "hydrogen_is": "H on metal", "atoms_within_4_Å_of_the_defect_or_described_below,_by_their_numbers_in_this_cell,_xyz_in_Å": "H 168: 0.00 0.00 0.00; Ga 35: 0.10 -0.13 1.57; O 78: 0.89 -0.76 -1.98; O 136: 0.62 1.80 1.77; O 94: 0.28 -2.12 1.56; O 158: -1.84 -0.20 1.93; In 12: -1.32 -1.39 -1.88; Ga 30: 2.48 -0.77 -0.84; O 103: 2.64 -0.02 0.81; Ga 31: 2.14 1.83 0.77; Zn 70: -2.87 0.55 0.39; O 90: -1.92 2.31 0.25; O 82: -2.59 -1.59 -0.16; O 84: -2.07 0.46 -2.21; O 137: 2.01 2.29 -0.98; In 6: -1.80 -2.37 1.66; Ga 29: -0.96 2.77 1.76; In 15: 1.48 1.27 -2.80; In 10: -1.77 2.47 -1.82; O 88: 0.37 -0.17 3.52; O 102: 2.66 -2.60 -0.71; O 146: -0.53 -3.27 -1.83; O 166: -0.03 2.75 -2.87", "about_this_form": ["This form came from a search for H on metal, which usually isn't the lowest at this charge: in r²SCAN a hydroxyl beside a metal–metal bond is often lower."], "atoms": [{"line": "O 1s of atom 136", "is": "the most changed O within 4 Å", "neighbours_(and_how_many_O_each_metal_has)": "Ga at 1.82 Å (4 O), Ga at 1.85 Å (4 O), Ga at 2.01 Å (4 O)", "from_the_defect_Å": 2.6, "in_the_perfect_film": "Ga at 1.82 Å (4 O), Ga at 1.87 Å (4 O), Ga at 1.90 Å (5 O)", "moved_from_there_Å": 0.24, "initial-state_shift_in_r²SCAN_eV": 0.1, "of_which_the_change_from_the_perfect_film_eV": -0.53, "shift_with_the_hole_eV": {"r²SCAN": 0.31, "LAK": 0.32, "HSE06": 0.32}}, {"line": "Ga 2p of atom 35", "is": "the nearest metal to an H on metal", "neighbours": "O at 1.96, 1.97, 2.00 and 2.01 Å; H at 1.58 Å; nearest metal Zn at 2.93 Å", "from_the_defect_Å": 1.58, "in_the_perfect_film": "O at 1.87, 1.88, 1.90, 1.97 and 2.22 Å; nearest metal Ga at 2.90 Å", "moved_from_there_Å": 0.33, "initial-state_shift_in_r²SCAN_eV": 0.14, "of_which_the_change_from_the_perfect_film_eV": -0.44, "shift_with_the_hole_eV": {"r²SCAN": -0.09, "LAK": -0.01, "HSE06": -0.11}}], "other_atoms_within_4_Å": {"columns": "the atom (and its neighbours), its distance from the defect in Å, its initial-state shift in r²SCAN, and the change in that from the perfect film, in eV", "rows": ["O 78 (In3Ga) 2.30 0.19 -0.11", "O 94 (In3Ga, was In2Ga) 2.65 -0.20 -0.27", "O 158 (InGaZn2) 2.67 -0.14 -0.14", "In 12 (5 O) 2.68 0.27 -0.10", "Ga 30 (4 O) 2.73 0.46 -0.08", "O 103 (Ga2Zn, was Ga3Zn) 2.76 0.46 -0.42", "Ga 31 (4 O) 2.92 -0.15 -0.30", "Zn 70 (4 O) 2.94 0.16 -0.04", "O 90 (InGaZn) 3.01 -0.18 -0.06", "O 82 (In2Zn2) 3.04 0.33 -0.13", "O 84 (In2Zn) 3.06 -0.21 -0.11", "O 137 (InGaZn) 3.20 -0.06 -0.13", "In 6 (5 O) 3.41 0.01 -0.13", "Ga 29 (4 O) 3.42 -0.21 -0.13", "In 15 (6 O) 3.42 0.00 -0.08", "In 10 (5 O) 3.54 -0.45 -0.06", "O 88 (InGa2Zn) 3.54 0.29 -0.26", "O 102 (In2Ga) 3.78 0.39 -0.07", "O 146 (In3) 3.78 0.02 -0.11", "O 166 (In3) 3.98 -0.46 -0.14"]}, "initial-state_shifts_in_r²SCAN_of_the_cell's_96_O": {"mean_change_from_the_perfect_film_of_the_13_within_4_Å_eV": -0.19, "greatest_eV": {"here": 1.05, "at_the_same_sites_in_the_perfect_film": 1.04}, "number_over_+0.8_eV": {"here": 2, "at_the_same_sites_in_the_perfect_film": 4}}, "rough_addition_to_the_shifts_beside_the_defect_if_it_were_alone,_with_no_background_or_free_carriers,_as_a_point_charge_in_the_film's_calculated_static_permittivity_eV": -0.25, "mean_seconds_for_one_hole_on_16_vCPUs,_with_the_last_two_starting_from_r²SCAN's_orbitals": {"the start in PBEsol": 223, "r²SCAN": 380, "LAK": 396, "HSE06": 2268}, "run_times": ["r²SCAN ground state, with core levels and field gradients, in VASP, 2 runs (168 to 169 atoms): 430 to 827 s each on 16 vCPUs (AMD EPYC, Intel Xeon).", "single points with a core hole in r²SCAN, then LAK, then HSE06, in VASP, 2 runs (169 atoms): 2,929 to 3,609 s each on 16 vCPUs (AMD EPYC, Intel Xeon).", "LAK ground state, with core levels and field gradients, in VASP (169 atoms): 931 s on 16 vCPUs (Intel Xeon).", "HSE06 ground state, with core levels and field gradients, in VASP (169 atoms): 4,138 s on 16 vCPUs (AMD EPYC)."]}